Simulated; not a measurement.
{"formula": "La5Ga2Si", "space_group": "I4/mcm", "property": "magnetic moments under pressure", "method": {"name": "r²SCAN, from cells of slightly less and more volume with the shape and atoms relaxed, at 0 K", "program": "dft", "known_error": "In our tests of r²SCAN on three strongly magnetic metals, the net moment's fall with pressure was within 12% of the measured one in two of them, but three times too small in YFe₂, and in 29 crystals whose d ln m/d ln V was 1 or more, another meta-GGA found no magnetic order in half, and typically differed by a factor of two in the rest."}, "notes": ["The remaining notes are on the crystal's structure and ground state.", "r²SCAN can give a metal moments that are too large, or that the real one lacks, and can choose the wrong order."], "structure": {"cell": {"a": 8.288, "c": 13.63}, "sites": [["La", "4c", 0, 0, 0], ["La", "16l", 0.1742, 0.6742, 0.1506], ["Ga", "8h", 0.3821, 0.8821, 0], ["Si", "4a", 0, 0, 0.25]], "relaxed_in": "r²SCAN", "starting_structure": "a calculated one from the Alexandria database"}, "values": {"log_moment_slope_with_log_volume": 3.47, "hydrostatic_bulk_modulus_GPa": 47.3}, "ground_state": {"method": "r²SCAN", "program": "dft", "energy_above_hull_meV_per_atom": 17, "magnetic_order": "ferromagnetic"}, "notes_on_the_results": {"notes": ["With 2% less and more volume (steps of 0.02 in ln V), and the shape and atoms relaxed, in the same magnetic order, the pressure changes by +0.97 and −0.92 GPa, which is a bulk modulus of 47.3 GPa. Each 1% of volume changes a by 0.26% and c by 0.48%.", "The integral of the spin density's size, which is 0.21 μB per atom, changes by −7.64% when squeezed and by +6.23% when stretched, so d ln m/d ln V is 3.47. The net moment changes by +0.053 and −0.017 μB per formula unit."]}, "run_times": {"this_property": ["r²SCAN relaxation in a fixed cell, 5 runs (16 atoms, 200 k-points, spin-polarised): from 53 s (2 steps) to 2.4 min (3 steps) on 16 vCPUs (Intel Xeon), summing to 8.8 min."]}}